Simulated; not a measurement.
{"formula": "C22H12Br2N2O2", "space_group": "Pc", "property": "Bader charges", "method": {"name": "r²SCAN+rVV10, with Bader's analysis of the density", "program": "our DFT code", "known_error": "In our tests on over 100 crystals, our DFT code's and VASP's mean charges of an element differed by 0.01 e in the median, and by about 0.3 e at most, in perchlorates, where our DFT code's match a calculation with all the electrons."}, "notes": ["Sites are numbered by element in the order of the structure's list, and are given only where an element's atoms differ by 0.05 e or more.", "A Bader charge is not an oxidation state: in a salt it's usually smaller, and in an alloy it also counts how the atoms share the space.", "Our own script averages the atoms' charges, and gives any maximum of the density on a bond between two like atoms of a non-metal or metalloid to those atoms."], "caution": "The crystal's structure or ground state is in some doubt; see the notes after the results.", "values": {"mean_charges_e": {"C": 0.03, "H": 0.06, "O": -0.4, "N": -0.26, "Br": -0.01}, "charges_of_unlike_sites_e": {"C1": -0.05, "C2": -0.01, "C3": -0.03, "C4": 0.06, "C5": -0.05, "C6": -0.01, "C7": -0.03, "C8": 0.48, "C9": -0.04, "C10": 0.05, "C11": -0.04, "C12": -0.03, "C13": -0.01, "C14": -0.06, "C15": 0.62, "C16": -0.04, "C17": -0.02, "C18": -0.04, "C19": -0.04, "C20": -0.04, "C21": -0.04, "C22": -0.04, "H1": 0.05, "H2": 0.11, "H3": 0.07, "H4": 0.05, "H5": 0.06, "H6": 0.05, "H7": 0.05, "H8": 0.06, "H9": 0.06, "H10": 0.08, "H11": 0.04, "H12": 0.1, "O1": -0.46, "O2": -0.34, "N1": -0.02, "N2": -0.49}, "mean_basin_volumes_Å3": {"C": 10.2, "H": 6.6, "O": 15.7, "N": 12.0, "Br": 34.4}}, "structure": {"cell": {"a": 7.732, "b": 7.515, "c": 16.082, "beta": 110.02}, "sites": [["C", "2a", 0, 0.0197, 0], ["C", "2a", 0.0504, 0.0514, 0.6782], ["C", "2a", 0.0838, 0.4409, 0.1379], ["C", "2a", 0.0841, 0.4105, 0.2218], ["C", "2a", 0.0789, 0.0919, 0.7686], ["C", "2a", 0.1662, 0.057, 0.5533], ["C", "2a", 0.1917, 0.0939, 0.6435], ["C", "2a", 0.2455, 0.3975, 0.1204], ["C", "2a", 0.2357, 0.1729, 0.821], ["C", "2a", 0.2416, 0.3403, 0.2891], ["C", "2a", 0.3107, 0.1015, 0.5205], ["C", "2a", 0.3573, 0.1734, 0.6989], ["C", "2a", 0.3806, 0.2153, 0.7882], ["C", "2a", 0.3984, 0.2972, 0.2728], ["C", "2a", 0.4031, 0.3246, 0.1865], ["C", "2a", 0.4705, 0.1759, 0.5738], ["C", "2a", 0.5, 0.2134, 0.6648], ["C", "2a", 0.5448, 0.295, 0.8415], ["C", "2a", 0.6638, 0.2887, 0.7212], ["C", "2a", 0.6861, 0.3282, 0.8087], ["C", "2a", 0.8626, 0.0599, 0.0346], ["C", "2a", 0.8874, 0.0266, 0.1228], ["H", "2a", -0.0304, 0.0585, 0.7939], ["H", "2a", 0.2354, 0.3239, 0.3549], ["H", "2a", 0.2535, 0.208, 0.8888], ["H", "2a", 0.2908, 0.0746, 0.4515], ["H", "2a", 0.5789, 0.2083, 0.5479], ["H", "2a", 0.5598, 0.331, 0.9089], ["H", "2a", 0.7728, 0.3161, 0.695], ["H", "2a", 0.7351, 0.1191, 0.9923], ["H", "2a", 0.8136, 0.3875, 0.8515], ["H", "2a", 0.7806, 0.0615, 0.1494], ["H", "2a", 0.9793, 0.0482, 0.9311], ["H", "2a", 0.9617, 0.438, 0.2378], ["O", "2a", 0.2075, 0.4621, 0.971], ["O", "2a", 0.4747, 0.3445, 0.0695], ["N", "2a", 0.2861, 0.4118, 0.0463], ["N", "2a", 0.5379, 0.294, 0.1554], ["Br", "2a", 0.6087, 0.2054, 0.3604], ["Br", "2a", 0.8788, 0.4662, 0.5478]], "relaxed_in": "r²SCAN+rVV10", "starting_structure": "a measured one from the Crystallography Open Database"}, "ground_state": {"method": "r²SCAN+rVV10", "program": "our DFT code", "energy_above_hull_meV_per_atom": 396, "magnetic_order": "none"}, "notes_on_the_results": {"notes": ["The basins leave out 2% of the cell, where the density is under 0.001 electrons per bohr³.", "The remaining notes are on the crystal's structure and ground state.", "In our tests on crystals of molecules, so narrow a gap in r²SCAN+rVV10 was typically 25 to 40% narrower than HSE06's, which may itself be too narrow."]}, "run_times": {"this_property": ["Our DFT code, r²SCAN+rVV10 single point with Bader charges (80 atoms, 48 k-points): 96 s on 16 vCPUs (Intel Xeon)."]}}